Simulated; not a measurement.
{"formula": "Cs3HfF7", "space_group": "Cm", "property": "spin–orbit splittings at the band edges", "method": {"name": "r²SCAN with spin–orbit coupling", "program": "dft", "known_error": "In our tests on 11 semiconductors with no atom heavier than tellurium, r²SCAN's split-off energies were typically 5% under the measured ones (in Carrier and Wei, arXiv:cond-mat/0403409), while its gaps are usually too narrow, and its spin splittings have had only one test against measurement (Sakano et al., arXiv:1205.3005)."}, "notes": ["The bands, and so the gap, were made self-consistent with spin–orbit coupling, with no atom moved.", "Coordinates of k are in the reciprocal axes of the conventional cell.", "The remaining notes are on the crystal's structure and ground state.", "The gap of a halide in r²SCAN is typically 25 to 35% too narrow, by our tests."], "caution": "The crystal's structure or ground state is in some doubt; see the notes after the results.", "structure": {"cell": {"a": 9.888, "b": 9.956, "c": 6.761, "beta": 135.44}, "sites": [["Cs", "2a", 0, 0, 0], ["Cs", "4b", -0.0336, 0.2508, 0.4469], ["Hf", "2a", 0.4817, 0, -0.0485], ["F", "2a", 0.3143, 0, 0.0242], ["F", "2a", 0.6436, 0, -0.1317], ["F", "2a", 0.7495, 0, 0.3717], ["F", "4b", 0.0429, 0.3015, 0.0852], ["F", "4b", 0.288, 0.1207, 0.599]], "relaxed_in": "r²SCAN", "starting_structure": "a calculated one from the Alexandria database"}, "values": {"r²SCAN_gap_without_the_coupling_eV": 6.35, "r²SCAN_gap_with_the_coupling_eV": 6.35, "valence_top_at": "zone-boundary point k = (0, 0, 0.5)", "conduction_bottom_at": "Γ", "valence_spin_splitting_meV": 0, "valence_spin_splitting_coefficient_α_eV_Å": "under 0.05", "conduction_spin_splitting_meV": 0, "conduction_spin_splitting_coefficient_α_eV_Å": "under 0.05"}, "ground_state": {"method": "r²SCAN", "program": "dft", "energy_above_hull_meV_per_atom": 4, "magnetic_order": "none"}, "notes_on_the_results": {"notes": ["Without the coupling, neither edge is a threefold level that lies clear of the other bands, so no split-off energy is given.", "Spins at the valence edge: the band's two branches lie within 1 meV of each other. Near the zone-boundary point k = (0, 0, 0.5) they have no splitting that is linear in k, or one with a coefficient under 0.05 eV Å. The fit gives about 0.014, which is too small to be resolved here.", "Spins at the conduction edge: the band's two branches lie within 1 meV of each other. Near Γ they have no splitting that is linear in k, or one with a coefficient under 0.05 eV Å. The fit gives about 0.011, which is too small to be resolved here.", "The remaining notes are on the crystal's structure and ground state.", "The crystal's relaxation moved far from the starting structure."]}, "run_times": {"this_property": ["r²SCAN+SOC single point with band energies (11 atoms, 48 k-points, with a search for the band edges over many further k-points): 36 s on 16 vCPUs (Intel Xeon)."]}}